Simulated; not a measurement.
{"subject": "A step of wet etching: the Ge–H bond of GeH(GeH₃)₂–H, attacked in water by HF₂⁻ with NH₄⁺, with 3 further water molecules", "context": "The cluster is a free molecule that stands for one site of germanium, with no lattice to hold it. The etchant is met in buffered HF. Clusters and etchants are crossed systematically, so this needn't be a workable etch, and one step's rate isn't a film's etch rate.", "cluster_smiles": "[GeH3][GeH:1]([GeH3])[H:2]", "etchant_smiles": "[F-:3].F.[NH4+]", "numbered_atoms": "1 is the centre, 2 leaves it, and 3 or an atom like it attacks. Protons on N, O, S and halogens are free to move, so the names are of the starting forms.", "total_charge": 0, "method": {"search": "A learned potential (OrbMol-v2), with a correction for the solvent that we fitted to DFT, searched at random for the complexes, intermediates and saddles, with protons passing directly or by way of the other molecules. It kept only paths on which the named etchant breaks the named bond, though a water may bind the centre too, and which leave the cluster's other bonds whole. So an attack by another of the molecules, on another bond or on a capping group may be faster. Most of that search ran on a quicker network that we taught to copy the potential, which then refined the lowest. All structures are closed shells, so no path by way of radicals, or of the solid's own electrons and holes, was searched.", "structures_and_vibrations": "B3LYP-D4 in PySCF, in a C-PCM continuum of water with SMD's radii (but at least 2 Å for metals), then converged the lowest candidates, followed each saddle downhill to both its ends by relaxations in short steps, and gave the vibrations, by differences of its forces. Its basis is def2-SVP on H to F, and def2-TZVP on heavier atoms without the main groups' f functions, with diffuse functions on N, chalcogens and halogens. Every structure, vibration and energy here is from DFT or beyond. ", "energies": "Final energies are single points by PySCF, in the def2-TZVPD basis with density fitting, in SMD's continuum of water at 25 °C, with SMD18's radii for Br and I and at least 2 Å for each metal. Elements past Kr have def2's scalar-relativistic core potentials, and there is no other relativity, no spin–orbit coupling and no counterpoise correction. The second continuum is C-PCM, with 1.2 times the van der Waals radii (1.32 Å for H, and at least 2.4 Å for metals) and no surface tensions. The values in a vacuum are on the same structures. There most ions with two or more negative charges don't bind their last electrons, which only the basis holds in. CCSD(T) is a composite estimate of its basis limit in a vacuum, with ωB97M-V's solvation energy added: Hartree–Fock in quadruple zeta, MP2's correlation extrapolated from triple and quadruple zeta (both by PySCF), and Psi4's DLPNO-CCSD(T) less its local MP2 in triple zeta, with its normal cut-offs, but for a tight one on pairs and looser ones on triples. The bases are jun-cc-pV(n+d)Z for H, B to F and Al to Cl, cc-pwCVnZ for the d block, and aug-cc-pwCVnZ less its highest diffuse shell for the heavier p block, with core potentials from Cu on. The d block's outer cores and the heavier p block's d shells are correlated, and other cores are frozen. On 14 small reactions of ours, the local approximation was 0.014 eV (0.6% of their mean size) from canonical CCSD(T) on average, and at most 0.04 eV (3%), and bound every complex a little too weakly.", "charges_and_bond_orders": "Charges, Wiberg's bond orders (both in intrinsic atomic orbitals) and frontier levels are ωB97M-V's in SMD. Atoms are numbered by their lines in that point's own structure, and angles are in degrees.", "free_energies": "A free energy adds to each method's energy the zero-point and thermal terms of a rigid rotor and harmonic oscillator, with Grimme's free-rotor entropy for soft modes, at 1 mol/L. Each state is the lowest arrangement that was found for it, with no symmetry number or entropy of conformers, so values are for one bond. Changes of conformer and of hydrogen bonds, the moves of protons away from an intermediate's centre or within the reactants' and products' complexes, and a metal's uptake of water are all taken to be fast.", "barriers_and_rates": "The barrier is the largest rise in free energy along the path, from the separate reactants, their complex, or any intermediate that is reached before that rise's top. B3LYP-D4, with estimated thermal terms, judges which minima off the path are so reached. But where such a minimum seemed deep enough to raise the barrier, and its way in lay within about 30 kJ/mol of that top, ωB97M-V at 25 °C settles it for all methods. Every method's barrier is along the path that is lowest by ωB97M-V, which needn't be its own lowest. Rates are Eyring's, with no tunnelling or recrossing. The continuum is that of pure water at 25 °C at every temperature, which is a rough stand-in for a hot or concentrated bath, and its own entropy is counted in the energy. Bringing molecules together costs a gas's entropy here, so a barrier from the separate reactants probably grows too fast with temperature, by roughly 15 kJ/mol in 100 K, and these rates give no reliable activation energy."}, "known_errors": "These calculations missed their check against measurements, in every method. On 31 measured rates of molecules in water, ωB97M-V's barriers are 13 kJ/mol (17%) off on average, which is over a hundredfold in rate. It orders 49 of 53 clearly different pairs of molecules' rates rightly, but its differences are about as far off as the measured ones are large. Against 19 etch rates of Si, Ge and their compounds, each taken as one site's barrier, it's 27 kJ/mol (30%) off, and orders only 16 of 21 clear pairs rightly, so it doesn't predict selectivities. Its 22 activation energies are 30 kJ/mol (51%) too low on average. No molecule tested an oxidation, fluoride's attack on Si, or any bond of Si or Ge but Si–O, and nothing tested HfO₂, ZrO₂, a low-k film or any III–V compound but AlN. For bonds of Ge, ωB97M-V rightly makes SiGe slower than Si in TMAH, but with a barrier 40 kJ/mol (46%) too high. That of Ge in H₂O₂ is 57 (83%) too high, which wrongly makes it slower than Si there, though it really etches far faster. In our own tests, three new searches in place of the one, with an earlier and less thorough way of following them up, moved 102 barriers by 4 kJ/mol (6%) on average, 13 of them by over 10, and by at most 26. Converging and vibrating the structures again in a triple-zeta basis on every atom moved 21 smaller cases' barriers by 1.2 kJ/mol (1.4%) on average, and by at most 4. The forces leave out the grid's response. Adding it, on a finer grid, moved 34 structures' free energies by 0.3 kJ/mol on average (0.4% of a typical barrier), and by at most 3.", "separate_reactants": {"about": "The zero of every level is the cluster alone at 1 mol/L, and the etchant together with its waters at 1 mol/L, each in the continuum. That leaves out the coming together of HF₂⁻ and NH₄⁺ from a dilute bath, whose free energy is +11 kJ/mol by ωB97M-V at 1 mol/L, from three waters round each.", "cluster": {"centre": "Ge2", "centre's_charge": 0.15, "centre's_neighbours": [{"atoms": "Ge2–H7", "group": "H, which leaves", "length_ang": 1.546, "bond_order": 0.97, "charge": -0.08}, {"atoms": "Ge2–Ge1", "group": "GeH₃", "length_ang": 2.437, "bond_order": 0.99, "charge": 0.28, "angle_from_the_leaving_atom": 110}, {"atoms": "Ge2–Ge3", "group": "GeH₃", "length_ang": 2.437, "bond_order": 0.99, "charge": 0.28, "angle_from_the_leaving_atom": 110}, {"atoms": "Ge2–H8", "group": "H", "length_ang": 1.546, "bond_order": 0.97, "charge": -0.08, "angle_from_the_leaving_atom": 107}], "highest_filled_eV": -9.348, "lowest_empty_eV": 1.337}, "etchant_with_its_waters": {"molecules": "HF₂⁻ + NH₄⁺ + 3 H₂O", "highest_filled_eV": -11.541}}, "mechanism": "direct: no adduct of the new group was found to lie on the path", "lowest_path_found": [{"point": "the reactants' complex", "molecules": "Ge₃H₈ + HF₂⁻ + NH₄⁺ + 3 H₂O", "free_energy_at_25_C_kJ_per_mol": {"ωB97M-V": 23.5, "PBE0-D3(BJ)": 23.0, "r²SCAN-D4": 24.1, "LC-ωPBE-D3(BJ)": 21.1, "ωB97M-V in C-PCM": 45.1}, "energy_without_thermal_terms_by_ωB97M-V_kJ_per_mol": -32.2, "centre": "Ge2", "centre's_charge": 0.13, "centre's_neighbours": [{"atoms": "Ge2–H4", "group": "H, which leaves", "length_ang": 1.539, "bond_order": 0.96, "charge": -0.08}, {"atoms": "Ge2–Ge1", "group": "GeH₃", "length_ang": 2.435, "bond_order": 1.0, "charge": 0.27, "angle_from_the_leaving_atom": 110}, {"atoms": "Ge2–Ge3", "group": "GeH₃", "length_ang": 2.437, "bond_order": 0.99, "charge": 0.27, "angle_from_the_leaving_atom": 110}, {"atoms": "Ge2–H14", "group": "H", "length_ang": 1.547, "bond_order": 0.97, "charge": -0.07, "angle_from_the_leaving_atom": 107}]}, {"point": "saddle 1", "what": "Between the two ends of its descents, Ge2–F5 forms, Ge2–F6 forms, Ge2–H4 breaks and H18 moves from F6 to H4.", "unstable_mode_per_cm": "560i", "that_mode_mostly_changes": ["F6–H18", "H4–H18", "Ge2–H4"], "free_energy_at_25_C_kJ_per_mol": {"ωB97M-V": 131.5, "PBE0-D3(BJ)": 130.8, "r²SCAN-D4": 120.2, "LC-ωPBE-D3(BJ)": 134.2, "ωB97M-V in C-PCM": 146.0}, "energy_without_thermal_terms_by_ωB97M-V_kJ_per_mol": 82.7, "centre": "Ge2", "centre's_charge": 0.42, "centre's_neighbours": [{"atoms": "Ge2–H4", "group": "H₂, which leaves", "length_ang": 1.933, "bond_order": 0.34, "charge": -0.23}, {"atoms": "Ge2–Ge1", "group": "GeH₃", "length_ang": 2.441, "bond_order": 0.97, "charge": 0.29, "angle_from_the_leaving_atom": 91}, {"atoms": "Ge2–Ge3", "group": "GeH₃", "length_ang": 2.438, "bond_order": 0.97, "charge": 0.28, "angle_from_the_leaving_atom": 89}, {"atoms": "Ge2–F5", "group": "F", "length_ang": 2.042, "bond_order": 0.32, "charge": -0.62, "hydrogen_bonds_accepted": 2, "angle_from_the_leaving_atom": 174}, {"atoms": "Ge2–F6", "group": "FH", "length_ang": 3.534, "bond_order": 0.04, "charge": -0.64, "hydrogen_bonds_accepted": 1, "angle_from_the_leaving_atom": 33}, {"atoms": "Ge2–H14", "group": "H", "length_ang": 1.541, "bond_order": 0.94, "charge": -0.07, "angle_from_the_leaving_atom": 84}], "other_changing_bonds": [{"atoms": "H4–H18", "length_ang": 0.973, "bond_order": 0.47}, {"atoms": "F6–H18", "length_ang": 1.209, "bond_order": 0.34}]}, {"point": "the products' complex", "molecules": "Ge₃H₇F₂⁻ + NH₄⁺ + H₂ + 3 H₂O", "free_energy_at_25_C_kJ_per_mol": {"ωB97M-V": 21.7, "PBE0-D3(BJ)": 37.3, "r²SCAN-D4": 23.7, "LC-ωPBE-D3(BJ)": 28.5, "ωB97M-V in C-PCM": 26.3}, "energy_without_thermal_terms_by_ωB97M-V_kJ_per_mol": -16.3, "centre": "Ge2", "centre's_charge": 0.63, "centre's_neighbours": [{"atoms": "Ge2–H4", "group": "H₂, which leaves", "length_ang": 6.172, "bond_order": 0, "charge": 0.0}, {"atoms": "Ge2–Ge1", "group": "GeH₃", "length_ang": 2.437, "bond_order": 0.96, "charge": 0.26}, {"atoms": "Ge2–Ge3", "group": "GeH₃", "length_ang": 2.438, "bond_order": 0.96, "charge": 0.26}, {"atoms": "Ge2–F5", "group": "F", "length_ang": 2.019, "bond_order": 0.35, "charge": -0.67, "hydrogen_bonds_accepted": 1}, {"atoms": "Ge2–F6", "group": "F", "length_ang": 2.048, "bond_order": 0.33, "charge": -0.68, "hydrogen_bonds_accepted": 1}, {"atoms": "Ge2–H14", "group": "H", "length_ang": 1.541, "bond_order": 0.94, "charge": -0.1}]}], "barrier": {"at_25_C_kJ_per_mol": {"ωB97M-V": 131.5, "PBE0-D3(BJ)": 130.8, "r²SCAN-D4": 120.2, "LC-ωPBE-D3(BJ)": 134.2, "ωB97M-V in C-PCM": 146.0}, "range_over_the_methods_kJ_per_mol": 25.8, "that_range_as_percent_of_ωB97M-V's_barrier": 20, "by_ωB97M-V_it_runs": "from the separate reactants to saddle 1", "its_parts_by_ωB97M-V_kJ_per_mol": {"energy_in_a_vacuum": 117.7, "the_continuum": -35.1, "zero_point_energy": -1.2, "thermal_enthalpy": 3.3, "minus_T_times_entropy": 46.7}, "the_same_rise_by_the_structures'_B3LYP-D4_kJ_per_mol": 133.2}, "rates": [{"celsius": 25, "barrier_by_ωB97M-V_kJ_per_mol": 131.5, "log10_of_the_rate_per_second_with_1_mol_per_L_of_etchant_with_its_parts_together": {"ωB97M-V": -10.2, "PBE0-D3(BJ)": -10.1, "r²SCAN-D4": -8.3, "LC-ωPBE-D3(BJ)": -10.7, "ωB97M-V in C-PCM": -12.8}}, {"celsius": 80, "barrier_by_ωB97M-V_kJ_per_mol": 140.7, "log10_of_the_rate_per_second_with_1_mol_per_L_of_etchant_with_its_parts_together": {"ωB97M-V": -7.9, "PBE0-D3(BJ)": -7.8, "r²SCAN-D4": -6.3, "LC-ωPBE-D3(BJ)": -8.3, "ωB97M-V in C-PCM": -10.1}}], "net_reaction": {"about": "That bond's reaction with the neutral reagent, between separate molecules in the continuum with no explicit water, each at 1 mol/L but for water, which is pure. Against eight measured equilibria, ωB97M-V's net reactions are 28 kJ/mol (109%) too favourable for the four in which HF replaces a borate's OH, and 6 (47%) off on average for the rest. Against the NBS tables (Wagman et al., J. Phys. Chem. Ref. Data 11, Suppl. 2, 1982), ωB97M-V in SMD hydrates a lone HF 14 kJ/mol (43%) too weakly, and a water 4 kJ/mol (16%) too strongly, which by itself makes the side with HF too high.", "smiles": "F + [GeH3][GeH2][GeH3] >> [F][GeH]([GeH3])[GeH3] + [H][H]", "free_energy_at_25_C_kJ_per_mol": {"ωB97M-V": -27.2, "PBE0-D3(BJ)": -18.7, "r²SCAN-D4": -31.8, "LC-ωPBE-D3(BJ)": -21.8, "CCSD(T)": -19.0, "ωB97M-V in C-PCM": -24.4}, "energy_without_thermal_terms_by_ωB97M-V_kJ_per_mol": -21.5}, "starts_in_the_search": 11300, "series": ["Ge–H, with H or GeH₃ on the centre, in which what changes is the number of GeH₃ groups on the centre", "MH–H with two M′H₃ groups, in which what changes is the elements M and M′", "GeH(GeH₃)₂–H with each etchant"], "structures_ang": {"the separate cluster": ["Ge 0.078 -1.775 1.013", "Ge -0.942 0.286 0.205", "Ge 0.616 1.564 -1.163", "H 1.325 -1.458 1.865", "H -0.905 -2.591 1.881", "H 0.518 -2.656 -0.175", "H -2.202 -0.053 -0.624", "H -1.400 1.145 1.406", "H -0.028 2.865 -1.689", "H 1.074 0.728 -2.376", "H 1.867 1.945 -0.344"], "the reactants' complex": ["Ge -1.008 -0.525 2.615", "Ge -1.038 1.245 0.943", "Ge -3.100 1.215 -0.355", "H 0.169 1.100 -0.001", "F 3.025 1.792 -0.550", "F 2.204 0.357 -2.159", "N 1.712 -1.616 -0.291", "O -0.378 0.095 -2.835", "O 2.649 0.244 1.697", "O -0.988 -1.954 -1.096", "H 0.233 -0.410 3.528", "H -0.988 -1.916 1.951", "H -2.264 -0.439 3.509", "H -0.904 2.613 1.653", "H -2.904 1.913 -1.720", "H -4.234 1.940 0.400", "H -3.557 -0.234 -0.625", "H 2.642 1.151 -1.308", "H 0.692 -1.813 -0.392", "H 1.919 -1.090 0.581", "H 2.242 -2.493 -0.305", "H 1.995 -1.008 -1.089", "H -0.859 0.906 -2.609", "H 0.562 0.275 -2.590", "H 1.945 0.612 2.253", "H 2.779 0.902 0.980", "H -1.662 -1.663 -0.464", "H -0.882 -1.197 -1.724"], "saddle 1": ["Ge -1.588 -1.838 -0.478", "Ge 0.749 -1.255 -0.871", "Ge 2.000 0.564 0.165", "H 1.325 -2.408 0.569", "F 0.288 -0.140 -2.518", "F 0.419 -2.137 2.535", "N -0.964 0.152 2.917", "O -1.195 2.060 0.873", "O 2.333 1.280 -3.531", "O -1.613 1.565 -1.786", "H -2.373 -1.707 -1.799", "H -2.235 -0.918 0.569", "H -1.682 -3.295 0.017", "H 1.553 -2.231 -1.752", "H 3.508 0.295 -0.030", "H 1.652 1.915 -0.487", "H 1.713 0.639 1.675", "H 0.909 -2.271 1.438", "H -0.418 -0.721 2.709", "H -1.008 0.791 2.087", "H -0.521 0.648 3.698", "H -1.917 -0.105 3.193", "H -0.406 2.621 0.880", "H -1.342 1.846 -0.083", "H 2.608 1.850 -2.797", "H 1.580 0.763 -3.162", "H -0.923 0.937 -2.110", "H -2.453 1.101 -1.920"], "the products' complex": ["Ge 0.783 -2.018 0.656", "Ge -1.471 -1.633 -0.187", "Ge -2.300 0.449 -1.147", "H 2.834 1.715 2.703", "F -1.003 -2.279 -2.041", "F -1.996 -1.038 1.701", "N -0.705 1.187 2.415", "O 0.535 2.355 0.185", "O 0.849 -0.852 -3.229", "O 2.079 0.763 -1.405", "H 1.329 -0.759 1.358", "H 0.746 -3.154 1.703", "H 1.769 -2.422 -0.459", "H -2.476 -2.793 -0.055", "H -2.659 1.486 -0.063", "H -1.264 1.074 -2.101", "H -3.576 0.155 -1.970", "H 0.157 -1.419 -2.797", "H -1.352 1.875 2.813", "H 0.015 0.970 3.112", "H -0.247 1.592 1.562", "H -1.231 0.309 2.163", "H -0.143 2.737 -0.392", "H 2.603 0.177 -0.838", "H 2.554 1.095 2.362", "H 1.490 -1.476 -3.601", "H 1.625 0.156 -2.046", "H 1.057 1.750 -0.402"]}, "run_times": ["search by a learned potential (OrbMol-v2) plus a model of solvation (28 atoms): 770 s on 32 vCPUs (AMD EPYC).", "convergence of saddles, with the descents to their ends, by B3LYP-D4 in C-PCM water, in PySCF (28 atoms): 1,122 s on 8 vCPUs (AMD EPYC).", "relaxation of the lowest candidates by B3LYP-D4 in C-PCM water, in PySCF, 2 runs (28 atoms): 561 to 658 s each on 8 vCPUs (AMD EPYC).", "vibrations by B3LYP-D4 in C-PCM water, in PySCF, 3 runs (28 atoms): 614 to 728 s each on 32 vCPUs (AMD EPYC, Intel Xeon).", "search by a learned potential (OrbMol-v2) plus a model of solvation, 3 runs (11 to 17 atoms): 69 to 483 s each on 16 vCPUs (AMD EPYC).", "relaxation of the lowest candidates by B3LYP-D4 in C-PCM water, in PySCF, 5 runs (2 to 17 atoms): 12 to 150 s each on 4 vCPUs (AMD EPYC).", "vibrations by B3LYP-D4 in C-PCM water, in PySCF, 4 runs (2 to 11 atoms): 4 to 311 s each on 4 vCPUs (AMD EPYC).", "vibrations by B3LYP-D4 in C-PCM water, in PySCF (17 atoms): 161 s on 16 vCPUs (AMD EPYC).", "search by a learned potential (OrbMol-v2) plus a model of solvation, 2 runs (2 atoms): 11 to 13 s each on 4 vCPUs (AMD EPYC).", "def2-TZVPD single points in PySCF, in four functionals in SMD water, and in ωB97M-V also in C-PCM and a vacuum, 8 runs (2 to 28 atoms): 5 to 1,474 s each on 4 vCPUs (AMD EPYC, Intel Xeon)."]}